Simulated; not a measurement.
{"conductor": "WSi2 (C11b)", "boundary": "(107)[010] symmetric tilt boundary", "disorientation_deg": 38, "series": ["The resistance of grain boundaries in WSi2 (C11b): symmetric tilt about [010]", "The resistance of the (107)[010] symmetric tilt boundary in C11b conductors"], "method": "Landauer transmission at zero bias between two semi-infinite perfect crystals, from plane-wave PAW DFT in our DFT code, in r²SCAN, PBEsol, LAK (the meta-GGA of Lebeda, Aschebrock and Kümmel) and PBEsol+SOC (with spin–orbit coupling), all on one structure. The junction's potential comes from a slab of 199 atoms, with about 25 Å or more of each crystal, k-points that span 38 Å or more, a Gaussian smearing of 0.1 eV and no search for lower electronic states. In r²SCAN, PBEsol and PBEsol+SOC the program then solved that slab again with Fermi–Dirac occupations at 300 K, on k-points that it chose for an error of 1% in the resistance (528 inequivalent ones in r²SCAN, where the table of runs counts the first run's). Each crystal's potential comes from a bulk run of its own. The plane waves fade out smoothly around 330 eV in r²SCAN, 330 eV in PBEsol, 570 eV in LAK and 330 eV in PBEsol+SOC. The conductance per area, G, is averaged over the electrons' energies at 300 K, with the atoms at rest, and is summed over 949 inequivalent k-points in r²SCAN, which the program refined. With G₁ and G₂ the perfect crystals' ballistic conductances, the specific resistance is 1/G − (1/G₁ + 1/G₂)/2, a formula that takes the arriving electrons' directions to be randomised. 1 fΩ m² is 10⁻¹⁵ Ω m². In LAK we left out the program's second self-consistent run, at 300 K and on refined k-points.", "structure_found_by": "The clean boundary is flat, ordered and at 0 K. 1,054 trials on interatomic potentials, ranked by the learned potential PET-MAD, proposed its forms, at the crystal's own composition. r²SCAN relaxed the best in a periodic bicrystal, whose boundaries are about 14 Å apart, and this is the lowest that ended soundly, or the simplest that ties with it. It was then set between two perfect crystals at r²SCAN's lattice, which were held at the offset of that bicrystal's grains, and r²SCAN relaxed the 20 Å between them again, in a slab with about 7 Å or more of each.", "tests": "On 15 ordered grain boundaries in 11 conductors, 25 Å of each crystal in the slab changed the resistance by at most 0.5%. Relaxing a region about 10 Å thicker around each of those boundaries changed its resistance by at most 2%. As a second code, SIESTA with TBtrans repeated 200 of our smaller ordered boundaries in PBEsol, on the same structures and by the same formula. Of those, 95 had a guest, and 183 were drawn at random. It gave no result on 2 more. Our DFT code's whole resistance differed from SIESTA's by a median 1.3%, and by at most 20%.", "lab_check": "We found no usable measurement of the resistance of a boundary or fault in such a compound. On elemental metals' clean boundaries this method missed its lab check, as in earlier studies, since real polycrystals resisted up to several times as much.", "doubts": ["Some of these results are doubtful; see the notes after them."], "results": {"r²SCAN": {"specific_resistance_fOhm_m2": 9.78, "conductance_per_fOhm_m2": 0.0607, "perfect_crystal's_ballistic_conductance_per_fOhm_m2": 0.149, "percent_of_channels_reflected": 59.4, "program's_estimate_of_the_k_sum's_error_in_the_conductance_percent": 0.6}, "PBEsol": {"specific_resistance_fOhm_m2": 9.0, "conductance_per_fOhm_m2": 0.06631, "perfect_crystal's_ballistic_conductance_per_fOhm_m2": 0.165, "percent_of_channels_reflected": 59.7, "program's_estimate_of_the_k_sum's_error_in_the_conductance_percent": 0.7}, "LAK": {"specific_resistance_fOhm_m2": 10.4, "conductance_per_fOhm_m2": 0.05736, "perfect_crystal's_ballistic_conductance_per_fOhm_m2": 0.141, "percent_of_channels_reflected": 59.4, "program's_estimate_of_the_k_sum's_error_in_the_conductance_percent": 1.0}, "PBEsol+SOC": {"specific_resistance_fOhm_m2": 9.26, "conductance_per_fOhm_m2": 0.06463, "perfect_crystal's_ballistic_conductance_per_fOhm_m2": 0.161, "percent_of_channels_reflected": 59.8, "program's_estimate_of_the_k_sum's_error_in_the_conductance_percent": 0.7}}, "range_across_methods_as_percent_of_their_mean": 14.1, "resistivity_that_one_such_boundary_across_a_line_every_10_nm_would_add_uOhm_cm": {"r²SCAN": 97.8, "PBEsol": 90.0, "LAK": 104, "PBEsol+SOC": 92.6}, "copper_calculated_likewise": {"boundary": "Σ5 (210)[001] symmetric tilt boundary", "specific_resistance_fOhm_m2": {"r²SCAN": 0.142, "PBEsol": 0.14, "LAK": 0.146}, "this_boundary's_over_that": {"r²SCAN": 69, "PBEsol": 64, "LAK": 71}}, "the_boundary": {"about": "In r²SCAN, for the clean boundary in the periodic bicrystal. A bond joins unlike atoms within 3.27 Å. An atom is disturbed if its neighbours lie, as a root mean square, over a tenth of the shortest bond from their places in either grain.", "lattice_constants_A": [3.212, 3.212, 7.804], "energy_J_m2": 2.326, "excess_volume_A3_per_A2": 0.33, "repeat's_area_A2": 38.2, "the_boundary's_plane_is": "no mirror or glide plane", "disturbed_atoms_per_nm2": 36.6, "net_bonds_missing_per_nm2": 15.7, "shortest_distances_A": {"bicrystal": {"Si–Si": 2.25, "Si–W": 2.5, "W–W": 3.12}, "bulk": {"Si–Si": 2.58, "Si–W": 2.61, "W–W": 3.21}}}, "its_electrons": {"method": "r²SCAN", "percent_reflected_at_0.15_eV_below_the_Fermi_level_at_it_and_0.15_eV_above": [61, 59, 58]}, "structure": {"repeat_in_the_plane_A": [[3.2116, 0.0, 0.0], [-1.6058, 11.8985, 0.0]], "lower_crystal": {"fills_the_heights_below_A": 3.821, "vectors_A": [[3.2116, 0.0, 0.0], [1.6058, 11.8985, 0.0], [0.0, -3.034, 1.0532]], "atoms_A": [["W", 1.606, 9.237, 7.161], ["Si", 1.606, 10.094, 9.63], ["Si", 1.606, 10.94, 12.065]]}, "atoms_between_A": [["W", 0.0, 6.437, 4.001], ["Si", 1.606, 1.468, 4.367], ["Si", 1.606, 8.387, 4.687], ["W", 0.0, 3.403, 5.061], ["Si", 0.0, 10.339, 5.416], ["Si", 1.606, 5.342, 5.742], ["W", 0.0, 0.374, 6.131], ["Si", 0.0, 7.301, 6.457], ["Si", 1.606, 2.309, 6.814], ["W", 1.606, 9.254, 7.158], ["Si", 0.0, 4.253, 7.524], ["Si", 0.0, 11.193, 7.876], ["W", 1.606, 6.201, 8.185], ["Si", 0.0, 1.237, 8.619], ["Si", 0.0, 8.148, 8.886], ["W", 1.606, 3.159, 9.282], ["Si", 1.606, 10.091, 9.621], ["Si", 0.0, 5.108, 9.939], ["W", 1.606, 0.15, 10.428], ["Si", 1.606, 7.056, 10.604], ["Si", 0.0, 2.087, 11.109], ["W", 0.0, 8.964, 11.315], ["Si", 1.606, 4.026, 11.717], ["Si", 1.606, 10.883, 12.023], ["W", 0.0, 6.005, 12.32], ["Si", 1.606, 7.858, 12.989], ["Si", 1.606, 1.081, 13.046], ["W", 0.0, 3.057, 13.539], ["Si", 1.606, 4.947, 14.02], ["Si", 1.606, 10.333, 14.233], ["W", 0.0, 8.342, 14.864], ["Si", 0.0, 1.216, 15.22], ["Si", 1.606, 6.499, 15.643], ["W", 0.0, 11.292, 15.958], ["Si", 0.0, 4.301, 16.216], ["Si", 1.606, 9.379, 16.647], ["W", 1.606, 2.397, 16.979], ["Si", 0.0, 7.417, 17.344], ["Si", 0.0, 0.508, 17.683], ["W", 1.606, 5.465, 17.982], ["Si", 0.0, 10.451, 18.402], ["Si", 0.0, 3.499, 18.682], ["W", 1.606, 8.496, 19.092], ["Si", 1.606, 1.583, 19.425], ["Si", 0.0, 6.545, 19.765], ["W", 1.606, 11.533, 20.136], ["Si", 1.606, 4.599, 20.479], ["Si", 0.0, 9.594, 20.832], ["W", 0.0, 2.669, 21.177], ["Si", 1.606, 7.634, 21.551], ["Si", 1.606, 0.734, 21.878], ["W", 0.0, 5.696, 22.226], ["Si", 1.606, 10.673, 22.603], ["Si", 1.606, 3.755, 22.93], ["W", 0.0, 8.732, 23.288], ["Si", 0.0, 1.812, 23.656], ["Si", 1.606, 6.788, 23.986]], "upper_crystal": {"fills_the_heights_above_A": 24.164, "vectors_A": [[-3.2116, 0.0, 0.0], [-1.6058, -11.8985, 0.0], [0.0, 3.034, 1.0532]], "atoms_A": [["W", 0.0, 2.661, 21.186], ["Si", 0.0, 1.804, 23.654], ["Si", 0.0, 0.959, 26.089]]}}, "notes_on_the_results": {"doubts": ["In r²SCAN, PBEsol, LAK and PBEsol+SOC: a crystal has few channels. ", "In PBEsol+SOC: the program didn't reach its target for the k-points.", "In the transmission's longer slab r²SCAN leaves a force of 0.17 eV/Å on a relaxed atom."]}, "run_times": ["r²SCAN relaxation between two leads, in our DFT code (97 atoms): 12 s on one H200.", "r²SCAN transmission in our DFT code (199 atoms): 1,515 s on one H200.", "PBEsol transmission in our DFT code (199 atoms): 1,221 s on one H200.", "transmission in our DFT code, with no result as it passed its time limit: 7,204 s on one H200.", "transmission in our DFT code, with no result as it passed its time limit: 36,004 s on 32 vCPUs (AMD EPYC).", "LAK transmission in our DFT code (199 atoms): 165 s on one H200.", "PBEsol+SOC transmission in our DFT code (199 atoms): 5,353 s on one H200."]}